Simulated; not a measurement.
{"formula": "YNi2Zn10", "space_group": "Cmcm", "property": "plasma frequency and Fermi velocity", "method": {"name": "r²SCAN", "program": "The DFT code and BoltzTraP2 26.3.1", "known_error": "In our tests on 28 metals, its plasma frequencies missed the measured ones by 13% in the median and were mostly too high, most of all in the magnets Fe and FeSn, at 1.7 and 2.6 times the measured."}, "notes": ["BoltzTraP2 interpolated the bands from 1801 irreducible k-points. The sums over the Fermi surface are at 300 K, without spin–orbit coupling. The plasma frequency is Drude's, unscreened. All electrons are taken to have one mean free path λ, which isn't calculated. Correlations that make electrons heavier are left out."], "values": {"plasma_frequency_eV": 3.95, "rms_fermi_velocity_1e5_m_per_s": 4.69, "resistivity_times_mean_free_path_1e-16_ohm_m2": 16.0, "lowest_plasma_frequency_eV": 3.68, "highest_plasma_frequency_eV": 4.2, "resistivity_times_mean_free_path_along_best_axis_1e-16_ohm_m2": 15.1, "resistivity_times_mean_free_path_along_worst_axis_1e-16_ohm_m2": 17.0}, "structure": {"cell": {"a": 8.651, "b": 10.098, "c": 8.562}, "sites": [["Y", "4c", 0, 0.1265, 0.25], ["Ni", "8d", 0.25, 0.25, 0], ["Zn", "8e", 0.2286, 0, 0], ["Zn", "8f", 0, 0.1538, 0.5998], ["Zn", "8f", 0, 0.376, 0.0427], ["Zn", "8g", 0.1515, 0.6284, 0.25], ["Zn", "8g", 0.2308, 0.3701, 0.25]], "relaxed_in": "r²SCAN", "starting_structure": "a calculated one from the Alexandria database"}, "ground_state": {"method": "r²SCAN", "program": "dft", "energy_above_hull_meV_per_atom": 21, "magnetic_order": "none"}, "notes_on_the_results": {"notes": ["The plasma frequency is 4.20 eV along a, 3.96 along c and 3.68 along b, with a root mean square of 3.95. On their own k-mesh, these sums have 0.39 states per eV and atom at the Fermi level.", "The resistivity times λ is 15.1 × 10⁻¹⁶ Ω m² along a, 16.1 along c and 17.0 along b, with a harmonic mean of 16.0."]}, "run_times": {"this_property": ["r²SCAN single point with band energies, 10 runs (26 atoms, 128 k-points): from 19 s (bands at 42 k-points) to 3.3 min (bands at 901 k-points) on 16 vCPUs, summing to 17 min.", "BoltzTraP2, band interpolation and Boltzmann transport, 5 runs (26 atoms, 9 bands): from 3 s (42 irreducible k-points) to 18 s (1,801 irreducible k-points) on 4 vCPUs (AMD EPYC), summing to 34 s.", "Together these used 4.5 vCPU-hours."]}}